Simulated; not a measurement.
{"formula": "Fe2GeO4", "space_group": "I4_1/a", "property": "the paramagnet's gap, local moments and mass enhancement, from its d electrons' repulsion", "method": {"name": "DFT+DMFT, starting from the crystal as relaxed in r²SCAN+U (U = 2.5 eV on Fe)", "program": "w2dynamics 1.1.5; Quantum ESPRESSO 7.5; TRIQS 4.0.2", "settings": {"double_counting": "following", "bands": "pbesol", "kelvin": 600, "anion_u": true}, "run_in": "PBEsol+DMFT at 600 K", "by_quantity": ["band gap: PBEsol+DMFT at 600 K, paramagnetic"], "in_general": "Dynamical mean-field theory solves open d shells' density–density repulsion by quantum Monte Carlo, without magnetic order, spin–orbit coupling or correlations between atoms. It starts from DFT, with a fixed U lowering anions' p levels. U is from linear response (±0.5 eV), and J 70% of the atom's. Gaps are mostly within 1 eV of measurement (Fe₂O₃'s is nearly doubled), γ within about threefold. Some Mott insulators stay metallic. This calculation starts from PBEsol's bands. In our tests its gaps on r²SCAN's and PBEsol's bands differed by up to about 0.8 eV, either way. On r²SCAN's its γ was lower in 9 of 10 metals, typically by 15%, and so further below measurement in 8. On r²SCAN's bands over a third of the high-spin oxides of Mn, Fe and Co didn't settle, and so got no values. On PBEsol's, the fluoride MnF₂'s gap is 2 to 4 eV too narrow. Quantum ESPRESSO gives the bands and U. TRIQS gives the orbitals and lattice sums, and w2dynamics the Monte Carlo, which TRIQS repeats. Our own scripts run the loop, fit the self-energy, and derive gaps, masses and γ.", "caveats": ["A broad band may give none, though it holds many states. The gap is found from a self-energy that is continued from imaginary frequencies, so gaps that differ by under about 0.4 eV may differ only by noise.", "Hund's coupling, the double counting and the use of a U on anions were chosen here to suit measured gaps, masses and heat capacities, perhaps including this crystal's."]}, "notes": ["DFT+DMFT of the paramagnet at 600 K, by w2dynamics and TRIQS on Quantum ESPRESSO's PBEsol bands without spin. The p levels are lowered by a fixed U, from linear response in other compounds: 8 eV on O. The d shells have U from linear response and J at 70% of the free atom's: 7.3 and 0.82 eV for Fe."], "structure": {"origin_choice": 2, "cell": {"a": 5.953, "c": 8.469}, "sites": [["Fe", "8c", 0, 0, 0], ["Ge", "4b", 0, 0.25, 0.625], ["O", "16f", 0.0054, 0.0062, 0.7463]], "relaxed_in": "r²SCAN+U (U = 2.5 eV on Fe)", "starting_structure": "a measured one from the Crystallography Open Database"}, "values": {"paramagnet's_state_by_DMFT_(insulator_semimetal_bad_metal_damped_metal_or_Fermi_liquid)": "insulator", "paramagnet's_gap_by_DMFT_in_eV": 1.8, "magnetic_ions'_share_of_the_states_at_the_poorer_edge_of_the_gap_by_DMFT_taken_as_0_if_there_is_no_gap_or_a_wide_band_sets_it_in_%": 0, "mass_enhancement_by_DMFT": null, "electronic_heat_capacity_coefficient_γ_by_DMFT_per_formula_unit_in_mJ/(mol_K²)": null, "paramagnet's_largest_lasting_local_moment_along_one_axis_by_DMFT_in_μB": 3.9, "largest_instantaneous_local_moment_along_one_axis_by_DMFT_in_μB": 3.88}, "notes_on_the_results": {"notes": ["The paramagnet is an insulator, with a gap of 1.8 eV, where the bands have none. A wide band with few states sets that gap. The main bodies of states begin 2.7 eV apart, and are 95% Fe d on the filled side and 27% Fe d on the empty one.", "Fe's d shell holds 6.11 electrons with its share of the bonds (6.44 in the bands), and that number fluctuates by ±0.38. Electrons in each orbital, lowest level first: t₂g 1.59; t₂g 1.22; t₂g 1.21; eg 1.05; eg 1.05.", "Fe's moment is 3.88 μB at any instant, as a root mean square along one axis, and 3.86 μB of that lasts rather than being screened. Its d states peak at about −2.9 and +3.4 eV from the middle of the gap. Peaks that lie over 1 eV away are rough, and may merge. A broad band may give none, though it holds many states. The gap is found from a self-energy that is continued from imaginary frequencies, so gaps that differ by under about 0.4 eV may differ only by noise."]}, "run_times": {"this_calculation": ["Quantum ESPRESSO, DFPT@PBEsol linear-response Hubbard U with its ground state (14 atoms, 1 perturbed atom, coarse k- and q-meshes): 34 min on 16 vCPUs (Intel Xeon)."]}}